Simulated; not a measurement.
{"series": "Core levels after adsorption of F on amorphous SiO₂", "what_changes": "how the surface is ended", "about": "These values are gathered from the members' own records, and the series may have further members that aren't given here. A pair of members is compared in the methods that have both. The methods disagree on it if two put it in opposite orders, each by more than any stated margin, and it's otherwise too close to tell if one is within that margin. Signs are counted likewise. A percentage is null where the mean size is within the margin. Agreement between methods doesn't show that they're right.", "quantities": [{"quantity": "F 1s binding energy from the clean face's vacuum level, in eV", "methods_and_checks": ["Plane-wave PAW DFT in VASP 6.6.1, as the difference of total energies with and without a core hole, corrected on a surface for the hole's periodic images. Each functional takes the same structure, which r²SCAN+rVV10 in our DFT code relaxed, mostly from a learned potential's proposal. Each element's binding energies are tied to one measured line, so the functionals' agreement on their size shows little, and it's their changes between members that test them. The runs have a frozen core, and on our test molecules r²SCAN's 2p shifts of Al, Si, P and S were on average 6 to 7% larger than all-electron PySCF's, by up to 0.6 eV, and some metals' were off by as large a share or more. A small shift whose initial- and final-state parts nearly cancel can be off by a larger one. A member with unlike atoms of an element gives the sort that its note names. Unless the quantity names an element, that atom can be of another element from one member to the next, as the one that binds comes first. Outside metals each face has its own zero, its vacuum level, so a change of binding energy between faces includes that of their potentials, and spectra wouldn't show it as it stands. Members can differ in their site and coverage, and their own records have the known errors."], "members": [{"member": "amorphous SiO₂ with 4.1 Si–CH₃ per nm²", "note": "1s of F, bonded to Si of the surface; its sort is unchecked against measurements", "r²SCAN": 690.73, "HSE06": 690.69, "PBEsol": 690.62}, {"member": "amorphous SiO₂ with 4.1 OH per nm²", "note": "1s of F, bonded to Si of the surface; its sort is unchecked against measurements", "r²SCAN": 693.0, "HSE06": 692.97, "PBEsol": 692.91}], "agreement": {"margin": 0.1, "all methods": {"on_each_member's_sign": {"agree": 2, "disagree": 0}, "on_each_pair's_order": {"agree": 1, "disagree": 0}}, "HSE06 against r²SCAN": {"on_each_member's_sign": {"agree": 2, "disagree": 0}, "on_each_pair's_order": {"agree": 1, "disagree": 0}, "mean_difference": -0.035, "mean_absolute_difference_as_percent_of_the_mean_size": 0.0, "mean_absolute_difference_in_changes_between_members_as_percent_of_their_mean_size": 0.4}, "PBEsol against r²SCAN": {"on_each_member's_sign": {"agree": 2, "disagree": 0}, "on_each_pair's_order": {"agree": 1, "disagree": 0}, "mean_difference": -0.1, "mean_absolute_difference_as_percent_of_the_mean_size": 0.0, "mean_absolute_difference_in_changes_between_members_as_percent_of_their_mean_size": 0.9}}}, {"quantity": "shift from the substrate's own line, of a surface atom that the species has changed, in eV", "methods_and_checks": ["Plane-wave PAW DFT in VASP 6.6.1, as the difference of total energies with and without a core hole, corrected on a surface for the hole's periodic images. Each functional takes the same structure, which r²SCAN+rVV10 in our DFT code relaxed, mostly from a learned potential's proposal. Each element's binding energies are tied to one measured line, so the functionals' agreement on their size shows little, and it's their changes between members that test them. The runs have a frozen core, and on our test molecules r²SCAN's 2p shifts of Al, Si, P and S were on average 6 to 7% larger than all-electron PySCF's, by up to 0.6 eV, and some metals' were off by as large a share or more. A small shift whose initial- and final-state parts nearly cancel can be off by a larger one. A member with unlike atoms of an element gives the sort that its note names. Unless the quantity names an element, that atom can be of another element from one member to the next, as the one that binds comes first. Outside metals each face has its own zero, its vacuum level, so a change of binding energy between faces includes that of their potentials, and spectra wouldn't show it as it stands. Members can differ in their site and coverage, and their own records have the known errors."], "members": [{"member": "amorphous SiO₂ with 4.1 Si–CH₃ per nm²", "note": "2p3/2 of surface Si bonded to 4 O, and to F of the species; its sort is unchecked against measurements", "r²SCAN": 0.17, "HSE06": 0.32, "PBEsol": 0.03}, {"member": "amorphous SiO₂ with 4.1 OH per nm²", "note": "2p3/2 of surface Si bonded to 3 O, and to F of the species; its sort is unchecked against measurements", "r²SCAN": 0.7, "HSE06": 0.71, "PBEsol": 0.71}], "agreement": {"margin": 0.1, "all methods": {"on_each_member's_sign": {"agree": 1, "disagree": 0, "too_close_to_tell": 1}, "on_each_pair's_order": {"agree": 1, "disagree": 0}}, "HSE06 against r²SCAN": {"on_each_member's_sign": {"agree": 2, "disagree": 0}, "on_each_pair's_order": {"agree": 1, "disagree": 0}, "mean_difference": 0.08, "mean_absolute_difference_as_percent_of_the_mean_size": 18.4, "mean_absolute_difference_in_changes_between_members_as_percent_of_their_mean_size": 26.4}, "PBEsol against r²SCAN": {"on_each_member's_sign": {"agree": 1, "disagree": 0, "too_close_to_tell": 1}, "on_each_pair's_order": {"agree": 1, "disagree": 0}, "mean_difference": -0.065, "mean_absolute_difference_as_percent_of_the_mean_size": 17.2, "mean_absolute_difference_in_changes_between_members_as_percent_of_their_mean_size": 28.3}}}]}